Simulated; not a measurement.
{"formula": "Ca2IrPt3Ga4", "space_group": "P-4m2", "property": "plasma frequency and Fermi velocity", "method": {"name": "r²SCAN", "program": "The DFT code and BoltzTraP2 26.3.1", "known_error": "In our tests on 28 metals, its plasma frequencies missed the measured ones by 13% in the median and were mostly too high, most of all in the magnets Fe and FeSn, at 1.7 and 2.6 times the measured."}, "notes": ["BoltzTraP2 interpolated the bands from 126 irreducible k-points. The sums over the Fermi surface are at 300 K, without spin–orbit coupling. The plasma frequency is Drude's, unscreened. All electrons are taken to have one mean free path λ, which isn't calculated. Correlations that make electrons heavier are left out."], "values": {"plasma_frequency_eV": 4.24, "rms_fermi_velocity_1e5_m_per_s": 6.09, "resistivity_times_mean_free_path_1e-16_ohm_m2": 17.3, "lowest_plasma_frequency_eV": 3.64, "highest_plasma_frequency_eV": 4.51, "resistivity_times_mean_free_path_along_best_axis_1e-16_ohm_m2": 15.0, "resistivity_times_mean_free_path_along_worst_axis_1e-16_ohm_m2": 24.9}, "structure": {"cell": {"a": 4.212, "c": 10.437}, "sites": [["Ca", "2g", 0, 0.5, 0.2415], ["Ir", "1a", 0, 0, 0], ["Pt", "1b", 0.5, 0.5, 0], ["Pt", "2g", 0, 0.5, 0.6345], ["Ga", "1c", 0.5, 0.5, 0.5], ["Ga", "1d", 0, 0, 0.5], ["Ga", "2g", 0, 0.5, 0.8722]], "relaxed_in": "r²SCAN", "starting_structure": "a calculated one from the Alexandria database"}, "ground_state": {"method": "r²SCAN", "program": "dft", "energy_above_hull_meV_per_atom": 0, "magnetic_order": "none"}, "notes_on_the_results": {"notes": ["The plasma frequency is 4.51 eV in the ab plane and 3.64 along c, with a root mean square of 4.24. On their own k-mesh, these sums have 0.34 states per eV and atom at the Fermi level.", "The resistivity times λ is 15.0 × 10⁻¹⁶ Ω m² in the ab plane and 24.9 along c, with a harmonic mean of 17.3."]}, "run_times": {"this_property": ["r²SCAN single point with band energies (10 atoms, 256 k-points, bands at 50 k-points): 25 s on 4 vCPUs (AMD EPYC).", "r²SCAN single point with band energies, 2 runs (10 atoms, 256 k-points): 13 s (bands at 126 k-points) and 32 s (bands at 320 k-points) on 16 vCPUs (AMD EPYC).", "BoltzTraP2, band interpolation and Boltzmann transport, 2 runs (10 atoms, 9 bands): 8 s (50 irreducible k-points) and 9 s (126 irreducible k-points) on 4 vCPUs (AMD EPYC).", "Together these used 15 vCPU-minutes."]}}